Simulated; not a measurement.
{"formula": "PbNpBr6", "space_group": "R-3", "property": "effective masses", "method": {"name": "r²SCAN+rVV10 without spin–orbit coupling or phonons, as the bare bands' conductivity masses, averaged over each edge's carriers at 300 K", "program": "The DFT code and BoltzTraP2 26.3.1", "known_error": "We have no test on magnets or on bands as narrow as its electrons', whose masses depend strongly on the functional, and whose real carriers often hop as small polarons."}, "notes": ["A carrier's mass is the harmonic mean over directions.", "The distance to the next band is the least at one k-point, among the states within 0.1 eV of the edge.", "A density-of-states mass is that of one band with both spins which would hold as many carriers.", "The moments are held in their order, which a real crystal may have lost at 300 K. Another order, even of nearly the same energy, can halve or double a heavy mass.", "In reality an actinide's 5f bands are much changed by spin–orbit coupling and by correlation, which are left out, so the figures for any edge that is made of them are only a rough guide.", "Coordinates of k are in the reciprocal axes of the conventional cell.", "The remaining notes are on the crystal's structure and ground state.", "A partly filled 5f shell has several states in r²SCAN, and a calculation can end in one that is up to 0.1 eV per atom above the lowest, with another gap and another ranking of the magnetic orders.", "The ground state's moments on neptunium are the spins alone, without the orbital moments that spin–orbit coupling brings. The real moments on neptunium, and their order, may be quite different, or they may vanish.", "r²SCAN puts the filled 5f levels of neptunium too high and the empty ones too low, so the real gap may be much wider than r²SCAN's, as it was by 1.5 to 2 eV in our tests of three dioxides.", "With spin–orbit coupling a gap in r²SCAN+rVV10 is usually too narrow, so it needn't be nearer the real one than the gap without.", "r²SCAN+rVV10 can choose the wrong magnetic order, or give one to a crystal that really has none."], "caution": "Some of these results are doubtful; see the notes after them.", "values": {"electron_mass_mₑ": 4.2, "electron_masses_by_direction_mₑ": {"in the ab plane": 4.6, "along c": 3.6}, "electron_density_of_states_mass_mₑ": 5.6, "effective_density_of_conduction_states_at_300_K_per_cm3": 3.3e+20, "conduction_bottom_at": "zone-boundary point k = (0, 0.5, 1)", "distance_to_the_next_conduction_band_of_its_spin_eV": 0.01, "distance_to_the_conduction_bottom_of_the_other_spin_eV": 0.7, "hole_mass_mₑ": 2.9, "hole_masses_by_direction_mₑ": {"in the ab plane": 3.4, "along c": 2.2}, "hole_density_of_states_mass_mₑ": 3.5, "effective_density_of_valence_states_at_300_K_per_cm3": 1.7e+20, "valence_top_at": "zone-boundary point k = (0.5, 0, 0.5)", "distance_to_the_next_valence_band_of_its_spin_eV": 0.06, "distance_to_the_valence_top_of_the_other_spin_eV": 0.32}, "structure": {"cell": {"a": 6.979, "c": 19.492}, "sites": [["Pb", "3a", 0, 0, 0], ["Np", "3b", 0, 0, 0.5], ["Br", "18f", -0.006, 0.3562, 0.086]], "relaxed_in": "r²SCAN+rVV10", "starting_structure": "a calculated one from the Alexandria database"}, "ground_state": {"method": "r²SCAN+rVV10", "program": "dft", "energy_above_hull_meV_per_atom": 0, "magnetic_order": "ferromagnetic", "kind_of_order_is_decided_in_this_method": false}, "notes_on_the_results": {"notes": ["HSE06 puts the valence top at zone-boundary point k = (0, 0, 1.5), so the holes' masses may differ from these.", "The gap of these bands, 1.42 eV, is well under HSE06's, 2.53, so their edges may be other states than the real ones, or have other shapes.", "The remaining notes are on the crystal's structure and ground state.", "The magnetic order is undecided, since the lowest states are too close to rank with confidence.", "The gap depends on the order: in r²SCAN+rVV10 and on the same k-points, another state, with opposed spins and no net moment, has a gap that is 0.07 eV wider."]}, "run_times": {"this_property": ["r²SCAN+rVV10 single point with band energies, 5 runs (8 atoms, 200 k-points, spin-polarised): from 61 s (bands at 40 k-points) to 91 s (bands at 320 k-points) on 16 vCPUs (Intel Xeon), summing to 6.5 min.", "BoltzTraP2, band interpolation and Boltzmann transport (8 atoms, 9 bands, 375 irreducible k-points): 6 s on 4 vCPUs (AMD EPYC).", "Together these used 1.7 vCPU-hours."]}}